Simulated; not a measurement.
{"formula": "NaAgPbCl4", "space_group": "Imma", "property": "band gap", "method": {"name": "HSE06, without phonons or spin–orbit coupling, but for the values that name the coupling", "program": "dft", "known_error": "In our tests on ten halides of Tl or Pb, HSE06 without spin–orbit coupling missed the measured gap by 0.3 eV on average, either way."}, "notes": ["HSE06's band edges were sought on its k-mesh, at points where the ground state's bands lie at or near their edges, and where its own levels pointed to a narrower gap. So a place that symmetry doesn't fix is usually taken from those bands, and is only rough.", "The change that spin–orbit coupling makes to the gap is from HSE06 made self-consistent with it.", "In our tests on five halides of Tl or Pb, HSE06's gap with the coupling was 0.4 to 1.0 eV narrower than the measured one.", "Coordinates of k are in the reciprocal axes of the conventional cell."], "structure": {"cell": {"a": 7.91, "b": 8.494, "c": 11.267}, "sites": [["Na", "4c", 0.25, 0.25, 0.25], ["Ag", "4e", 0, 0.25, 0.6575], ["Pb", "4a", 0, 0, 0], ["Cl", "8h", 0, 0.023, 0.2535], ["Cl", "8i", 0.2491, 0.25, 0.0009]], "relaxed_in": "r²SCAN+rVV10", "starting_structure": "a calculated one from the Alexandria database"}, "values": {"band_gap_eV": 4.22, "gap_type": "indirect", "valence_top_at": "near k = (0, 0.2, 1)", "conduction_bottom_at": "zone-boundary point k = (0.5, 0, 0.5)", "least_direct_gap_eV": 4.38, "least_direct_gap_at": "zone-boundary point k = (0.5, 0, 0.5)", "band_gap_with_spin_orbit_eV": 3.77, "least_direct_gap_with_spin_orbit_eV": 3.93}, "ground_state": {"method": "r²SCAN+rVV10", "program": "dft", "energy_above_hull_meV_per_atom": 62, "band_gap_eV": 3.45, "band_gap_with_spin_orbit_eV": 3.01, "magnetic_order": "none"}, "run_times": {"this_property": ["HSE06 single point with band energies, 2 runs (14 atoms, 16 k-points): 12 s (bands at 4 k-points) and 13 s (bands at 2 k-points) on 16 vCPUs.", "HSE06+SOC single point with band energies (14 atoms, 16 k-points, bands at 2 k-points): 75 s on 32 vCPUs (Intel Xeon).", "Together these used 47 vCPU-minutes."]}}